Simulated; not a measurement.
{"formula": "C12H16N2O4", "space_group": "P-1", "property": "orbital make-up of the electronic states", "method": {"name": "r²SCAN+rVV10, with Löwdin's projections of the states", "program": "our DFT code", "known_error": "In our tests on 61 crystals, our DFT code and VASP agreed within 0.05 eV on a centre and 1 point on a share nine times in ten, but another choice of orbitals often changes a share by 10 to 60% of itself, and typically moves a centre by 0.1 eV, or by 0.3 for an early metal's d and 0.7 for a metal's p."}, "notes": ["Our DFT code projects the states on free atoms' orbitals, made orthogonal by Löwdin's method, and our own script averages over energy, so counts and shares are approximate.", "A shell's centre is the mean energy of the middle 80% of its filled states, over all its element's atoms, and its marks are the means around their 10% and 90% points. Its count includes its share of the bonds, so a formally empty shell has one too.", "Energies are from the valence-band top, and states are counted down to −12 eV. A shell may have gaps between its marks, so its centre is a mean and needn't be a level. Weight in a distant band can pull a mark far out, and the centre too.", "The shares of the highest filled and the lowest empty state are means over any states that are degenerate with them. Those within 0.3 eV can differ, since a flatter band nearby can outweigh that state.", "The rest of the states lies in shells that aren't named, such as most elements' outer s, or in no orbital, as between the atoms."], "caution": "Some of these results are doubtful; see the notes after them.", "values": {"filled_shells": {"C 2p": {"electrons_per_atom": 2.7, "centre_eV": -5.56, "lower_mark_eV": -9.4, "upper_mark_eV": -2.3}, "H 1s": {"electrons_per_atom": 0.7, "centre_eV": -5.78, "lower_mark_eV": -10.2, "upper_mark_eV": -2.9}, "O 2p": {"electrons_per_atom": 4.3, "centre_eV": -4.42, "lower_mark_eV": -8.9, "upper_mark_eV": -1.8}, "N 2p": {"electrons_per_atom": 2.7, "centre_eV": -6.79, "lower_mark_eV": -9.4, "upper_mark_eV": -1.2}}, "shares_within_0.3_eV_of_the_valence_band_top_percent": {"C 2p": 45, "N 2p": 32, "O 2p": 18, "H 1s": 3, "the rest": 2}, "shares_within_0.3_eV_of_the_conduction_band_bottom_percent": {"O 2p": 38, "N 2p": 32, "C 2p": 26, "H 1s": 1, "the rest": 3}, "shares_of_the_highest_filled_state_percent": {"C 2p": 45, "N 2p": 33, "O 2p": 17, "H 1s": 3, "the rest": 2}, "shares_of_the_lowest_empty_state_percent": {"O 2p": 36, "N 2p": 31, "C 2p": 28, "H 1s": 2, "the rest": 3}}, "structure": {"cell": {"a": 8.086, "b": 8.512, "c": 9.81, "alpha": 63.95, "beta": 87.32, "gamma": 73.54}, "sites": [["C", "2i", 0.0236, 0.2114, 0.4703], ["C", "2i", 0.054, 0.3175, 0.3208], ["C", "2i", 0.0461, 0.5007, 0.7622], ["C", "2i", 0.1064, 0.7123, 0.4625], ["C", "2i", 0.1727, 0.4239, 0.6931], ["C", "2i", 0.2027, 0.806, 0.8876], ["C", "2i", 0.2056, 0.5275, 0.541], ["C", "2i", 0.2611, 0.7369, 0.0551], ["C", "2i", 0.3369, 0.7247, 0.8035], ["C", "2i", 0.4055, 0.8065, 0.0764], ["C", "2i", 0.427, 0.2576, 0.5547], ["C", "2i", 0.4355, 0.1955, 0.7251], ["H", "2i", 0.0271, 0.4226, 0.8801], ["H", "2i", 0.1018, 0.0706, 0.5309], ["H", "2i", 0.084, 0.7704, 0.8831], ["H", "2i", 0.1337, 0.7927, 0.3475], ["H", "2i", 0.1512, 0.7801, 0.1131], ["H", "2i", 0.1686, 0.9558, 0.8304], ["H", "2i", 0.2857, 0.7697, 0.687], ["H", "2i", 0.3031, 0.587, 0.1099], ["H", "2i", 0.3712, 0.5753, 0.8609], ["H", "2i", 0.3601, 0.9556, 0.0335], ["H", "2i", 0.3711, 0.5313, 0.3778], ["H", "2i", 0.3674, 0.1717, 0.5291], ["H", "2i", 0.4559, 0.7635, 0.7976], ["H", "2i", 0.4421, 0.763, 0.4807], ["H", "2i", 0.4818, 0.0469, 0.7867], ["H", "2i", 0.4812, 0.2298, 0.9812], ["O", "2i", 0.2079, 0.3285, 0.1154], ["O", "2i", 0.2776, 0.0775, 0.3271], ["O", "2i", 0.2663, 0.2441, 0.773], ["O", "2i", 0.4551, 0.7258, 0.2373], ["N", "2i", 0.1867, 0.2375, 0.2505], ["N", "2i", 0.3305, 0.4488, 0.4757]], "relaxed_in": "r²SCAN+rVV10", "starting_structure": "a measured one from the Crystallography Open Database"}, "ground_state": {"method": "r²SCAN+rVV10", "program": "our DFT code", "energy_above_hull_meV_per_atom": 272, "magnetic_order": "none"}, "notes_on_the_results": {"notes": ["What a shell has below the lowest energy that is counted, as in the 2s bands of N, O and F, is left out, so its count can be short. That limit may run through a band here, so the marks and centres of H 1s may depend on it.", "The remaining notes are on the crystal's structure and ground state.", "Its volume ends 8% smaller than in the measured structure from which it began. The calculation leaves out thermal and zero-point expansion.", "In our tests on crystals of molecules, so narrow a gap in r²SCAN+rVV10 was typically 25 to 40% narrower than HSE06's, which may itself be too narrow."]}, "run_times": {"this_property": ["Our DFT code, r²SCAN+rVV10 single point with density of states (68 atoms, 48 k-points, 392-point k-mesh for the density of states): 2.6 min on 16 vCPUs (Intel Xeon)."]}}